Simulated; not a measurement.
{"formula": "NiFeCrO4", "space_group": "P4_122", "property": "relaxed structure and formation energy", "method": {"name": "r²SCAN+U (U = 2.4 eV on Ni, 2.5 eV on Fe and 1 eV on Cr)", "program": "dft", "known_error": "On oxides and halides with a U in our tests, it missed measured formation enthalpies by 0.03 eV per atom and volumes by 1% on average. Its competing phases and elements may have used any of our builds. Put on one zero, their energies agreed within 0.13 meV per atom in nine of ten, but about one magnetic run in fifty ended in another state."}, "notes": ["A learned potential took the relaxation's first steps, and DFT finished it. No distortion of lower symmetry was looked for, except any that an order of spins or orbitals brings, so the crystal may be unstable against one.", "The hull is built from a list of measured and predicted phases of these elements, in the same method. Most of those were relaxed by a learned potential and then loosely by DFT, which in a few left the potential's cell as it was.", "The energies of the metals with a U, and of O₂, F₂ and Cl₂, each have a shift that is fitted to measured formation enthalpies.", "A label such as O1 counts that element's sites, in the structure's order.", "The formation energy is relative to Ni's fitted energy, Fe's fitted energy, Cr's fitted energy and O₂'s fitted energy.", "In our tests on oxides, the gap in r²SCAN with a U missed measured ones by 0.5 eV on average, and was about as often too wide as too narrow.", "r²SCAN+U can choose the wrong magnetic order, or give one to a crystal that really has none."], "structure": {"cell": {"a": 5.879, "c": 8.306}, "sites": [["Ni", "4a", 0, 0.2473, 0], ["Fe", "4c", 0.2515, 0.2515, 0.375], ["Cr", "4b", 0.5, 0.2465, 0], ["O", "8d", 0.0146, 0.2582, 0.7522], ["O", "8d", 0.2585, 0.4859, 0.9886]], "relaxed_in": "r²SCAN+U (U = 2.4 eV on Ni, 2.5 eV on Fe and 1 eV on Cr)", "before_relaxation": {"source": "a calculated one from the Open Quantum Materials Database", "space_group": "P4_122", "cell": {"a": 5.892, "c": 8.323}, "sites": [["Ni", "4a", 0, 0.2452, 0], ["Fe", "4c", 0.2508, 0.2508, 0.375], ["Cr", "4b", 0.5, 0.2457, 0], ["O", "8d", 0.0112, 0.2553, 0.7538], ["O", "8d", 0.2553, 0.4861, 0.9912]]}}, "values": {"formation_energy_eV_per_atom": -1.854, "energy_above_hull_meV_per_atom": 0, "band_gap_eV": 2.15, "gap_is_direct": false, "least_direct_gap_eV": 2.2, "density_g_per_cm3": 5.33, "volume_Å3_per_atom": 10.25, "magnetic_order": "ferrimagnetic", "kind_of_order_is_decided_in_this_method": true, "net_moment_μB_per_formula_unit": 0.0, "dimensions_of_bonding": 3, "is_polar": false, "nearest_neighbours_Å": {"Fe–O": 1.89, "Cr–O": 1.97, "Ni–O": 2.04}, "neighbours": {"Ni": "6 O (2 at 2.04, 2 at 2.06 and 2 at 2.07 Å) [NiO₆ octahedron, angles 84 to 96°]", "Fe": "4 O (2 at 1.89 and 2 at 1.92 Å) [FeO₄ tetrahedron]", "Cr": "6 O (2 at 1.97, 2 at 1.98 and 2 at 2.00 Å) [CrO₆ octahedron, angles 84 to 94°]", "O1": "1 Fe at 1.89 Å, 1 Cr at 1.97 Å and 2 Ni at 2.04 and 2.06 Å", "O2": "1 Fe at 1.92 Å, 2 Cr at 1.98 and 2.00 Å and 1 Ni at 2.07 Å"}, "shortest_distances_of_other_pairs_Å": {"Ni–Ni": 2.92, "Ni–Cr": 2.94, "Cr–Cr": 2.96, "Fe–Cr": 3.43, "Ni–Fe": 3.44, "Fe–Fe": 3.58}, "lowest_mixture_of_other_formulas": [{"formula": "NiFe2O4", "space_group": "Imma", "share_of_atoms": 0.5, "formation_energy_eV_per_atom": -1.598, "structure_is_from": "the Materials Project"}, {"formula": "Cr2O3", "space_group": "R-3c", "share_of_atoms": 0.357, "formation_energy_eV_per_atom": -2.375, "structure_is_from": "the Materials Project"}, {"formula": "NiO", "space_group": "Fm-3m", "share_of_atoms": 0.143, "formation_energy_eV_per_atom": -1.234, "structure_is_from": "the Materials Project"}], "energy_above_that_mixture_meV_per_atom": -31}, "measured": ["Measured on NiFeCrO4 (Fd-3m): saturation moment per atom 0.1 μB (per formula unit, saturation at 0 K, neutron diffraction).", "Measured on NiFeCrO4 (spinel, Fd-3m): saturation moment per atom 0.057 μB.", "Measured on NiFeCrO4 (spinel, Fd-3m): saturation moment per atom 0.057 μB (4 K)."], "notes_on_the_results": {"notes": ["Through its 6 O, Ni shares edges with 2 Ni and 4 Cr, and corners with 6 Fe. Through its 4 O, Fe shares corners with 6 Ni and 6 Cr. Through its 6 O, Cr shares edges with 4 Ni and 2 Cr, and corners with 6 Fe.", "Another structure of this formula, one from our own calculations in space group Imma, lies 3 meV per atom above the crystal, which counts as a tie, and has nearly the same volume.", "Occupations of the d shells' natural orbitals, out of 1 for each spin, with U = 1 eV on Cr and 2.5 eV on Fe and 2.4 eV on Ni: Ni, majority 1.00 × 3, 0.99 × 2 and minority 1.00 × 2, 0.99, 0.16 × 2; Fe, majority 1.00 × 2, 0.99 × 3 and minority 0.22 × 2, 0.21, 0.13, 0.11; Cr, majority 0.97 × 3, 0.30 × 2 and minority 0.25 × 2, 0.10 × 2, 0.09.", "The band gap is indirect, from a point near k = (0.49, 0.49, 0.38) to X. Both edges of the gap belong to the spin of the positive moments. The least direct gap within one spin lies at a point near k = (0, 0, 0.4). Here k is in the reciprocal axes of the conventional cell."]}, "run_times": {"relaxation_and_ground_state": ["The learned potential PET-OMat, first guess at the structure, which DFT may not use (28 atoms): 8 s on 4 vCPUs (AMD EPYC).", "r²SCAN+U single point, 16 runs (28 atoms): from 21 s (36 k-points, light settings) to 43 s (36 k-points, spin-polarised, light settings) on 4 vCPUs (AMD EPYC), summing to 8.4 min.", "r²SCAN+U single point, 46 runs (spin-polarised): from 12 s (56 atoms, 16 k-points, light settings) to 29 s (28 atoms, 150 k-points) on 16 vCPUs (AMD EPYC), summing to 12 min.", "r²SCAN+U relaxation, 2 runs (28 atoms, 36 k-points, spin-polarised, 5 steps): 19 to 20 s each on 16 vCPUs (AMD EPYC).", "r²SCAN+U single point with band energies, 3 runs (28 atoms, 150 k-points, spin-polarised): from 32 s (bands at 18 k-points) to 50 s (bands at 59 k-points) on 16 vCPUs (AMD EPYC), summing to 2.2 min.", "Together these used 4.5 vCPU-hours."]}}